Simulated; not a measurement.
{"formula": "CsNbN2", "space_group": "Fd-3m", "property": "effective masses", "method": {"name": "r²SCAN without spin–orbit coupling or phonons, as the bare bands' conductivity masses, averaged over each edge's carriers at 300 K", "program": "The DFT code and BoltzTraP2 26.3.1", "known_error": "In our tests against HSE06 with spin–orbit coupling, r²SCAN's mean masses were 8% off for the electrons of 12 semiconductors and 13% off for the holes of nine, which were mostly too light."}, "notes": ["The distance to the next band is the least at one k-point, among the states within 0.1 eV of the edge.", "The remaining notes are on the crystal's structure and ground state.", "A real form can lie above another if it is made at high pressure or temperature. DFT can also misrank two forms, as r²SCAN puts rutile above anatase, and hcp Co above bcc.", "The gap in r²SCAN is typically 20 to 30% too narrow, by our tests."], "structure": {"origin_choice": 2, "cell": {"a": 8.894}, "sites": [["Cs", "8a", 0.125, 0.125, 0.125], ["Nb", "8b", 0.375, 0.375, 0.375], ["N", "16d", 0.5, 0.5, 0.5]], "relaxed_in": "r²SCAN", "starting_structure": "a calculated one from the Materials Project"}, "values": {"electron_mass_mₑ": 0.43, "electron_density_of_states_mass_mₑ": 0.69, "effective_density_of_conduction_states_at_300_K_per_cm3": 1.4e+19, "conduction_bottom_at": "Γ", "distance_to_the_next_conduction_band_eV": 0.0, "hole_mass_mₑ": 0.57, "hole_density_of_states_mass_mₑ": 4.3, "effective_density_of_valence_states_at_300_K_per_cm3": 2.2e+20, "valence_top_at": "L", "distance_to_the_next_valence_band_eV": 0.0}, "ground_state": {"method": "r²SCAN", "program": "dft", "energy_above_hull_meV_per_atom": 9, "magnetic_order": "none"}, "notes_on_the_results": {"notes": ["Two bands meet at the conduction bottom.", "The remaining notes are on the crystal's structure and ground state.", "The crystal lies 9 meV per atom above another structure of this formula, one from the Materials Project in space group Pbca."]}, "run_times": {"this_property": ["r²SCAN single point with band energies, 3 runs (8 atoms, 4×4×4 k-mesh): from 5 s (bands at 20 k-points) to 19 s (bands at 164 k-points) on 4 vCPUs (AMD EPYC), summing to 36 s.", "r²SCAN single point with band energies, 3 runs (8 atoms, 4×4×4 k-mesh): from 5 s to 11 s (both of those: bands at 320 k-points) on 16 vCPUs (AMD EPYC), summing to 24 s.", "BoltzTraP2, band interpolation and Boltzmann transport (8 atoms, 5 bands, 485 irreducible k-points): 13 s on 4 vCPUs (AMD EPYC).", "Together these used 9.7 vCPU-minutes."]}}